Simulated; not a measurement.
{"formula": "BaB4O7", "space_group": "Pnma", "property": "Seebeck coefficient against doping and temperature", "of": {"carriers": "holes"}, "method": {"name": "Boltzmann equation at a constant relaxation time, on HSE06's bands with spin–orbit coupling, as our own script fitted them to its levels and r²SCAN's", "program": "The DFT code and BoltzTraP2 26.3.1", "known_error": "In our only tests with gaps over 1 eV in r²SCAN, on three oxides and TiCoSb, whose gaps reach 2.2 eV, it fell short of all 14 measured coefficients, typically by a third. Our checks add no k-points between the lines that a note describes, so a value can occasionally be off by several times what they show, above all where many bands cross near an edge, as in a supercell."}, "notes": ["Each mass is that of one parabolic band with as many holes and the same conductivity or Seebeck coefficient.", "While one sign of carrier conducts, the coefficient depends on how the relaxation time changes with energy, and not on its length. The second set of values has scattering in proportion to the density of states, which in doped crystals missed measurements by more, nearly always falling short, and sometimes had the wrong sign.", "Doping only moves the Fermi level in the static crystal's bands, which is crude at 10²¹ per cm³. Phonon drag and polarons are left out, and whether the crystal can be so doped or so heated isn't calculated.", "The remaining notes are on the crystal's structure and ground state.", "The measured crystal that matches it was made under high pressure, and may be only metastable at normal pressure.", "The gap in r²SCAN is typically 20 to 30% too narrow, by our tests."], "caution": "Some of these results are doubtful; see the notes after them.", "values": {"net_doping_per_cm3": [1e+18, 1e+19, 1e+20, 1e+21], "seebeck_coefficient_microvolt_per_K": {"300 K": [739, 540, 342, 142], "600 K": [783, 585, 386, 186], "900 K": [812, 614, 415, 216]}, "seebeck_coefficient_with_scattering_by_density_of_states_microvolt_per_K": {"300 K": [734, 536, 337, 137], "600 K": [774, 576, 377, 175], "900 K": [799, 601, 402, 202]}, "seebeck_coefficient_by_axis_microvolt_per_K": {"a": {"300 K": [732, 534, 337, 161], "600 K": [null, null, null, null], "900 K": [null, null, null, null]}, "b": {"300 K": [735, 536, 338, 136], "600 K": [777, 578, 379, 178], "900 K": [806, 608, 409, 210]}, "c": {"300 K": [754, 556, 357, 158], "600 K": [795, 597, 398, 196], "900 K": [817, 619, 420, 219]}}, "conductivity_over_relaxation_time_1e18_per_ohm_m_s": {"300 K": [0.0068, 0.068, 0.68, 6.6], "600 K": [0.0057, 0.057, 0.57, 5.4], "900 K": [0.0047, 0.047, 0.47, 4.4]}, "conductivity_over_relaxation_time_by_axis_1e18_per_ohm_m_s": {"a": {"300 K": [0.00075, 0.0075, 0.073, 0.66], "600 K": [null, null, null, null], "900 K": [null, null, null, null]}, "b": {"300 K": [0.015, 0.15, 1.5, 15], "600 K": [0.012, 0.12, 1.2, 11], "900 K": [0.0098, 0.098, 0.97, 9.0]}, "c": {"300 K": [0.0044, 0.044, 0.44, 4.5], "600 K": [0.0041, 0.041, 0.41, 4.0], "900 K": [0.0035, 0.035, 0.35, 3.4]}}, "fermi_level_below_the_valence_band_top_eV": {"300 K": [-0.17, -0.11, -0.05, 0.03], "600 K": [-0.38, -0.26, -0.14, -0.01], "900 K": [-0.61, -0.43, -0.25, -0.06]}, "conductivity_mass_in_electron_masses": {"300 K": [4.1, 4.1, 4.1, 4.3], "600 K": [4.9, 4.9, 5.0, 5.3], "900 K": [6.0, 6.0, 6.0, 6.4]}, "seebeck_mass_in_electron_masses": {"300 K": [6.7, 6.7, 6.6, 5.6], "600 K": [4.7, 4.7, 4.7, 4.2], "900 K": [3.9, 3.9, 3.9, 3.7]}, "highest_power_factor_over_relaxation_time_1e10_W_per_m_K2_s": {"300 K": 14, "600 K": 18, "900 K": 20}, "doping_at_that_power_factor_per_cm3": {"300 K": 7e+20, "600 K": 1e+21, "900 K": 1e+21}, "seebeck_coefficient_at_that_power_factor_microvolt_per_K": {"300 K": 179, "600 K": 189, "900 K": 216}, "gap_of_these_bands_eV": 8.39}, "structure": {"cell": {"a": 9.014, "b": 10.997, "c": 4.306}, "sites": [["Ba", "4c", 0.1473, 0.25, 0.2297], ["B", "8d", 0.0894, 0.6264, 0.2062], ["B", "8d", 0.1578, 0.0005, 0.7216], ["O", "4c", 0.3665, 0.25, 0.7861], ["O", "8d", 0.0634, 0.1045, 0.7041], ["O", "8d", 0.1089, 0.6059, 0.8748], ["O", "8d", 0.1957, 0.538, 0.3777]], "relaxed_in": "r²SCAN", "starting_structure": "a measured one from the Crystallography Open Database"}, "ground_state": {"method": "r²SCAN", "program": "dft", "energy_above_hull_meV_per_atom": 0, "magnetic_order": "none"}, "notes_on_the_results": {"notes": ["The bands are r²SCAN's, corrected by a fit to HSE06's own levels at 36 k-points. Near the edges the fit misses a point that is left out of it by about 2 meV, on average.", "The bands have a gap of 8.39 eV, against a gap of 7.21 eV in r²SCAN with spin–orbit coupling.", "Within 0.3 eV of their top, the valence bands have maxima at the zone-boundary point k = (0, 0, 0.5) (one valley, shared by 2 bands), at the zone-boundary point k = (0, 0.5, 0) (one valley, 0.20 eV lower) and at the zone-boundary point k = (0.5, 0.5, 0.5) (one valley, shared by 2 bands, 0.21 eV lower). Here k is in the reciprocal axes of the conventional cell. Valleys with a barrier of under 15 meV between them count as one. Where two bands cross, the interpolation can make the crossing look like a valley.", "The sums count the calculated bands' states within 1.2 eV of the band edges, with BoltzTraP2's limit on the Fermi function's argument (fd._FD_XMAX) set to 60. For the second set, our script finds the mean squared velocity at each energy in bins of 0.005 meV, on up to eight randomly shifted k-meshes.", "BoltzTraP2 interpolated the bands from 345 k-points that symmetry leaves distinct, and misses further points near the edges by about 1 meV. The crystal's lattice planes lie up to 11.0 Å apart, so each k-point near a band edge was put on a line of 12 across the zone, at right angles to those planes. As a check, the sums were repeated with lines of half as many, and with a Fourier series that is smoother from one line to the next, each time with other random shifts. That changes the given tables of Seebeck coefficients and conductivities by 5% or less, with a coefficient's size taken as at least 86 μV/K and at most 500. Any that it changes by over 5%, or doesn't give, is null, as is an axis's coefficient wherever its conductivity is. So is any mass or power factor that rests on one, or itself changes by over 10%, or whose best doping isn't settled.", "The values without an axis are for grains of all orientations side by side. It can conduct under 5% as well along a as it does at best, so the coefficient there is of little use.", "The highest power factor is sought among the dopings of 10¹⁷ to 10²¹ per cm³ that give the coefficient the carriers' own sign, and leave the Fermi level within 0.5 eV of the gap. At 900 K it is still rising at one of those limits."]}, "run_times": {"this_property": ["r²SCAN+SOC single point with band energies, 8 runs (48 atoms, 24 k-points): from 24 s (bands at 6 k-points) to 72 s (bands at 43 k-points) on 16 vCPUs (AMD EPYC), summing to 6.3 min.", "Gaussian-process model of a hybrid's correction to the bands, 3 runs: 1 to 2 s each on 4 vCPUs (Intel Xeon), summing to 4 s.", "HSE06+SOC single point with band energies, 5 runs (48 atoms, 8 k-points, bands at 6 k-points, light settings): 90 s to 2.0 min each on 32 vCPUs (AMD EPYC), summing to 8.4 min.", "r²SCAN+SOC single point with band energies, 4 runs (48 atoms, 24 k-points): from 83 s to 4.5 min (both of those: bands at 50 k-points) on 16 vCPUs (Intel Xeon), summing to 13 min.", "BoltzTraP2, band interpolation and Boltzmann transport, 3 runs (48 atoms, 26 bands): from 34 s (345 irreducible k-points) to 36 s (212 irreducible k-points) on 4 vCPUs (AMD EPYC), summing to 1.8 min.", "BoltzTraP2, band interpolation and search for valleys (48 atoms, 26 bands, 149 irreducible k-points): 4 s on 4 vCPUs (AMD EPYC).", "Together these used 9.7 vCPU-hours."]}}